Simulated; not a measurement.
{"material": "amorphous SiO₂/largely crystalline HfO₂ with an oxide layer of 75% Al and 25% Ge", "family": "dipole layers between amorphous silica and largely crystalline hafnia", "design": {"dopant": "Ge", "codopant": "Al", "share": 75}, "added_cations_1e14_per_cm2": {"Al": 5.44, "Ge": 1.81}, "method": "Learned potentials made this structure. NEP89 quenched the two films, and PET-MAD relaxed them, and then, with every mass set to 25 u, melted the middle of the stack at 5000 K, held it at 3200 K for 4.5 ps, cooled it to 1400 K in 9 ps and then to 100 K, and relaxed it. r²SCAN at 500 eV (PAW, Γ point, dipole correction) then relaxed it for up to 12 steps, towards 0.12 eV/Å. Atoms tagged 0 stayed where the potentials put them, and those tagged 2 moved as one body. The undoped stacks' and crystalline oxides' values were calculated beforehand in the DFT code, with the same PAW files. A threshold shift is the vacuum step of a blank, which is the same stack with a layer of HfO₂, less this stack's.", "check_against_measurements": "This method missed its check: for six elements, differences between mean shifts were 0.32 V off, where 0.25 was allowed and predicting no change gives 0.44. That supports a large change's direction, and not its size. The other quantities are unchecked. Measured with Al alone, in other stacks: +40 mV for each 10¹⁴/cm² (Suarez-Segovia et al., IEEE Electron Device Letters), and +0.12 V for 0.56 nm of its oxide (Zheng et al., IEEE Transactions on Electron Devices, 2022). No measured shift was compared for Ge.", "limits": "There is no silicon channel, gate metal or fixed charge, and the layer was put at the interface by hand. The potentials have no explicit long-range electrostatics. PET-MAD's energies favour large dipoles more than r²SCAN's do, so it probably exaggerates differences between layers. The slab's free faces can set its gap. The melt's height is fixed by an assumed volume for each oxide, which the added thickness mostly repeats.", "note": "This is one small glass. Its step scatters from glass to glass by 0.6 to 1.2 V, depending on the layer, so only the mean of many is a prediction. A state's shares are as the DFT code divides it among the atoms, and another division would give other shares.", "zero_of_the_shifts": "The blank only adds HfO₂ to HfO₂, which should shift nothing, yet its vacuum step lies 0.26 ± 0.05 V from that of the stack with no layer, for an unknown cause. So the zero of these shifts is unsure by about that much, and those from the blank were mostly more negative than the measured ones.", "threshold_shift_of_all_cells_V": {"mean": 0.224, "standard_error": 0.083, "cells": 125, "mean_from_the_stack_with_no_layer": 0.476}, "r2SCAN": {"vacuum_step_hafnia_less_silica_eV": -2.464, "slab_gap_eV": 3.966, "highest_filled_state_shares": {"O": 0.96, "Si": 0.02, "Hf": 0.01, "Al": 0.01, "Ge": 0.0}, "lowest_empty_state_shares": {"O": 0.4, "Si": 0.0, "Hf": 0.6, "Al": 0.0, "Ge": 0.0}, "threshold_shift_V": 0.787, "largest_force_left_eV_per_angstrom": 0.062, "dopants": {"Al": {"effective_coordination_number": 4.31, "oxygen_bond_angstrom": 1.817, "share_of_its_oxygens_on_Si": 0.41, "share_of_its_oxygens_on_Hf": 0.55}, "Ge": {"effective_coordination_number": 3.97, "oxygen_bond_angstrom": 1.749, "share_of_its_oxygens_on_Si": 0.12, "share_of_its_oxygens_on_Hf": 0.62}}, "Si_O_Si_bridges": 43, "oxygens_on_one_Si": 10, "O_O_bonds": 0}, "structure_from_the_learned_potentials": {"cell_angstrom": [10.5, 10.5, 29.0], "elements": "O O O O Si O O Si Si Si O O Si O O O O Si Si O O O O O Si Si O Si O O O O O Si Si Si O Si Si Si Si O O O O O O Si O O O O O O O O O O Si Si Si O O Si O O Si O O O Si O O O Hf O O Hf O O O Hf O O Hf O Hf Hf O O O O Hf Hf Hf O O O Hf Hf O O O O O O O Hf Hf Hf Hf O O Hf Hf O O O O Hf O O Hf Hf O Hf O Hf O O O Hf O O O O O O Hf O O O O O Al O O O O O O Al Al O Al O O O Ge O Ge Al O O Al", "tags": "010010111110011101101110100110101000000001110010011010100001000001101110212112121222212221121112211222222211111112221111121121121212121222221211111111111111111111111", "positions_angstrom": [[6.782, 2.084, 7.607], [9.392, 7.9, 10.9], [2.41, 1.189, 8.405], [6.141, 0.869, 5.368], [0.72, 6.366, 14.365], [6.708, 7.78, 6.636], [4.842, 7.512, 12.242], [0.492, 1.816, 14.063], [10.319, 5.026, 9.885], [4.788, 8.853, 13.183], [10.31, 6.369, 13.03], [4.824, 8.987, 5.489], [7.979, 6.825, 7.054], [5.248, 2.225, 12.018], [4.67, 6.205, 9.899], [0.77, 6.123, 10.648], [10.348, 5.186, 8.289], [2.456, 0.42, 9.83], [8.36, 7.037, 9.98], [9.706, 1.882, 8.01], [1.482, 1.236, 10.805], [10.455, 2.23, 12.603], [8.779, 5.472, 10.19], [5.014, 4.557, 7.805], [5.223, 0.78, 11.29], [10.426, 5.354, 6.674], [1.465, 5.712, 6.222], [0.11, 2.043, 11.016], [2.099, 9.383, 9.454], [2.702, 5.34, 8.5], [0.119, 3.515, 10.348], [10.083, 3.88, 6.118], [9.803, 2.43, 15.049], [9.359, 0.531, 8.844], [7.016, 2.098, 5.995], [4.957, 0.007, 6.096], [5.346, 5.989, 5.546], [6.513, 0.741, 8.464], [1.21, 9.049, 8.128], [5.143, 7.518, 6.156], [9.977, 2.309, 6.464], [6.893, 7.121, 10.656], [1.098, 8.453, 12.241], [7.03, 3.273, 14.722], [9.336, 6.486, 6.179], [7.905, 10.429, 8.483], [3.832, 0.401, 10.603], [2.366, 6.455, 7.373], [0.948, 1.643, 6.129], [5.495, 10.102, 12.369], [6.221, 0.953, 10.027], [7.331, 5.355, 7.243], [10.33, 5.687, 15.616], [8.602, 1.874, 5.655], [4.042, 3.64, 10.121], [1.222, 7.476, 7.918], [6.362, 3.542, 5.594], [3.753, 7.246, 7.019], [2.174, 0.802, 6.809], [5.539, 6.44, 11.253], [5.979, 4.816, 6.524], [10.334, 9.829, 8.403], [5.356, 10.391, 7.693], [4.13, 4.898, 9.121], [1.809, 9.721, 6.78], [3.255, 3.758, 12.678], [4.489, 3.628, 11.699], [3.577, 0.885, 5.988], [9.467, 1.065, 10.375], [5.513, 4.909, 11.907], [0.186, 7.263, 11.691], [8.545, 7.534, 8.374], [7.663, 5.663, 21.806], [5.44, 4.365, 19.489], [2.411, 6.782, 22.102], [2.542, 4.315, 19.541], [0.652, 2.109, 17.731], [9.413, 1.531, 22.104], [5.978, 9.574, 19.869], [7.661, 8.189, 21.614], [7.894, 4.823, 19.335], [4.161, 4.198, 23.202], [4.153, 2.942, 21.619], [5.912, 8.155, 23.565], [2.411, 1.533, 22.104], [6.046, 1.164, 16.215], [5.913, 6.781, 22.097], [4.16, 9.448, 23.2], [2.414, 5.348, 23.632], [9.603, 8.871, 17.464], [0.258, 4.769, 18.666], [0.658, 8.189, 21.616], [7.64, 8.594, 19.469], [0.319, 3.688, 16.358], [4.082, 2.947, 19.532], [5.914, 5.347, 23.626], [0.659, 2.939, 21.621], [6.155, 6.01, 16.037], [5.623, 0.325, 18.117], [5.912, 1.531, 22.102], [9.412, 2.904, 23.574], [2.409, 8.155, 23.572], [5.911, 0.095, 23.629], [2.412, 0.097, 23.63], [4.161, 0.416, 21.81], [7.661, 2.939, 21.618], [4.222, 2.029, 17.747], [0.893, 2.953, 19.543], [7.506, 2.836, 19.356], [9.842, 0.497, 18.184], [4.364, 8.149, 19.427], [7.718, 1.197, 18.237], [8.371, 7.993, 15.333], [0.661, 9.444, 23.201], [7.662, 9.443, 23.199], [9.412, 0.094, 23.631], [6.438, 3.549, 17.359], [9.262, 9.724, 19.797], [6.186, 7.022, 19.699], [7.931, 2.242, 16.093], [9.405, 7.023, 19.932], [7.662, 0.414, 21.812], [2.322, 5.803, 18.184], [6.207, 5.569, 18.102], [9.411, 8.152, 23.568], [0.542, 8.446, 19.393], [1.612, 2.875, 14.734], [7.663, 4.197, 23.199], [2.153, 4.508, 16.755], [9.411, 5.346, 23.628], [6.883, 5.988, 13.663], [0.662, 4.196, 23.205], [2.419, 1.773, 20.036], [5.911, 2.906, 23.57], [1.067, 10.146, 18.742], [0.662, 0.412, 21.811], [0.664, 5.661, 21.812], [2.41, 2.906, 23.576], [9.414, 6.78, 22.099], [4.153, 8.191, 21.616], [9.494, 2.053, 19.866], [4.161, 5.665, 21.811], [0.92, 0.283, 14.159], [4.09, 9.557, 18.15], [8.219, 9.362, 16.421], [2.395, 7.382, 19.855], [0.798, 7.125, 17.781], [5.805, 8.575, 14.48], [8.48, 6.521, 17.474], [4.502, 3.892, 15.169], [6.904, 9.177, 17.56], [1.564, 9.187, 13.766], [9.993, 7.359, 16.446], [5.815, 1.733, 19.899], [6.111, 4.707, 14.627], [8.985, 3.481, 17.258], [4.25, 6.496, 18.102], [0.754, 7.925, 14.981], [9.278, 5.673, 18.749], [3.319, 9.17, 13.723], [6.843, 7.227, 14.845], [5.142, 2.697, 16.367], [8.93, 0.415, 16.215], [2.141, 5.674, 14.265], [2.882, 4.094, 14.327]]}, "structure_after_r2SCAN": {"cell_angstrom": [10.5, 10.5, 29.0], "elements": "O O O O Si O O Si Si Si O O Si O O O O Si Si O O O O O Si Si O Si O O O O O Si Si Si O Si Si Si Si O O O O O O Si O O O O O O O O O O Si Si Si O O Si O O Si O O O Si O O O Hf O O Hf O O O Hf O O Hf O Hf Hf O O O O Hf Hf Hf O O O Hf Hf O O O O O O O Hf Hf Hf Hf O O Hf Hf O O O O Hf O O Hf Hf O Hf O Hf O O O Hf O O O O O O Hf O O O O O Al O O O O O O Al Al O Al O O O Ge O Ge Al O O Al", "tags": "010010111110011101101110100110101000000001110010011010100001000001101110212112121222212221121112211222222211111112221111121121121212121222221211111111111111111111111", "positions_angstrom": [[6.782, 2.084, 7.607], [9.368, 8.003, 10.826], [2.41, 1.189, 8.405], [6.141, 0.869, 5.368], [0.722, 6.545, 14.187], [6.708, 7.78, 6.636], [4.788, 7.558, 12.234], [0.544, 1.968, 13.951], [10.34, 5.08, 9.879], [4.8, 8.94, 13.121], [10.241, 6.526, 12.916], [4.824, 8.987, 5.489], [7.979, 6.825, 7.054], [5.135, 2.223, 12.047], [4.688, 6.11, 10.026], [0.78, 6.221, 10.591], [10.348, 5.186, 8.289], [2.458, 0.409, 9.818], [8.35, 7.067, 9.968], [9.706, 1.882, 8.01], [1.491, 1.242, 10.786], [10.458, 2.33, 12.51], [8.804, 5.516, 10.225], [5.014, 4.557, 7.805], [5.215, 0.809, 11.256], [10.426, 5.354, 6.674], [1.465, 5.712, 6.222], [0.133, 2.088, 10.939], [2.104, 9.373, 9.451], [2.702, 5.34, 8.5], [0.183, 3.564, 10.291], [10.083, 3.88, 6.118], [9.843, 2.665, 14.87], [9.359, 0.531, 8.844], [7.016, 2.098, 5.995], [4.957, 0.007, 6.096], [5.346, 5.989, 5.546], [6.513, 0.741, 8.464], [1.21, 9.049, 8.128], [5.143, 7.518, 6.156], [9.977, 2.309, 6.464], [6.873, 7.123, 10.627], [1.106, 8.574, 12.141], [7.078, 3.488, 14.416], [9.336, 6.486, 6.179], [7.905, 10.429, 8.483], [3.837, 0.377, 10.586], [2.366, 6.455, 7.373], [0.948, 1.643, 6.129], [5.574, 10.124, 12.289], [6.216, 1.039, 10.014], [7.331, 5.355, 7.243], [10.348, 5.87, 15.447], [8.602, 1.874, 5.655], [4.064, 3.618, 10.104], [1.222, 7.476, 7.918], [6.362, 3.542, 5.594], [3.753, 7.246, 7.019], [2.174, 0.802, 6.809], [5.577, 6.457, 11.351], [5.979, 4.816, 6.524], [10.334, 9.829, 8.403], [5.356, 10.391, 7.693], [4.13, 4.898, 9.121], [1.809, 9.721, 6.78], [3.068, 3.786, 12.576], [4.354, 3.599, 11.7], [3.577, 0.885, 5.988], [9.469, 1.099, 10.363], [5.412, 4.88, 12.133], [0.183, 7.394, 11.585], [8.545, 7.534, 8.374], [7.814, 5.94, 21.487], [5.532, 4.674, 19.143], [2.562, 7.059, 21.783], [2.656, 4.573, 19.181], [0.801, 2.331, 17.459], [9.564, 1.808, 21.784], [6.116, 9.839, 19.553], [7.812, 8.466, 21.294], [8.018, 5.043, 19.081], [4.312, 4.476, 22.883], [4.304, 3.219, 21.3], [6.062, 8.432, 23.246], [2.562, 1.81, 21.785], [6.127, 1.383, 15.913], [6.064, 7.058, 21.778], [4.311, 9.725, 22.881], [2.565, 5.625, 23.313], [9.548, 9.069, 17.249], [0.345, 4.977, 18.319], [0.809, 8.466, 21.297], [7.78, 8.865, 19.112], [0.367, 3.899, 16.166], [4.235, 3.227, 19.205], [6.065, 5.624, 23.307], [0.81, 3.216, 21.302], [6.282, 6.109, 15.66], [5.696, 0.573, 17.818], [6.063, 1.808, 21.783], [9.563, 3.18, 23.255], [2.56, 8.432, 23.253], [6.062, 0.372, 23.31], [2.563, 0.374, 23.311], [4.312, 0.693, 21.491], [7.812, 3.216, 21.299], [4.325, 2.305, 17.427], [1.046, 3.189, 19.242], [7.685, 3.054, 18.997], [9.934, 0.733, 17.872], [4.516, 8.389, 19.099], [7.801, 1.322, 17.978], [8.45, 8.173, 15.067], [0.812, 9.721, 22.882], [7.813, 9.72, 22.88], [9.563, 0.371, 23.311], [6.552, 3.747, 17.07], [9.424, 9.969, 19.536], [6.347, 7.287, 19.36], [7.969, 2.447, 15.791], [9.542, 7.268, 19.634], [7.813, 0.691, 21.493], [2.451, 6.072, 17.843], [6.351, 5.809, 17.742], [9.562, 8.429, 23.249], [0.668, 8.7, 19.1], [1.641, 3.027, 14.635], [7.814, 4.474, 22.88], [2.258, 4.772, 16.405], [9.562, 5.623, 23.309], [6.972, 6.262, 13.248], [0.813, 4.473, 22.886], [2.572, 2.026, 19.725], [6.061, 3.184, 23.251], [1.167, 10.35, 18.328], [0.813, 0.69, 21.492], [0.815, 5.938, 21.493], [2.561, 3.183, 23.256], [9.564, 7.057, 21.78], [4.304, 8.468, 21.297], [9.644, 2.264, 19.566], [4.312, 5.942, 21.492], [0.977, 0.44, 14.079], [4.16, 9.814, 17.884], [8.227, 9.58, 16.107], [2.54, 7.621, 19.538], [0.852, 7.35, 17.518], [5.83, 8.686, 14.396], [8.509, 6.722, 17.227], [4.564, 4.094, 14.844], [6.912, 9.374, 17.228], [1.593, 9.343, 13.641], [10.002, 7.579, 16.213], [5.938, 2.011, 19.58], [6.108, 4.846, 13.995], [9.034, 3.54, 17.128], [4.376, 6.754, 17.748], [0.768, 8.098, 14.821], [9.381, 5.912, 18.491], [3.342, 9.32, 13.639], [6.944, 7.362, 14.573], [5.246, 2.946, 16.032], [8.988, 0.607, 15.909], [2.143, 5.882, 14.008], [2.86, 4.299, 14.24]]}, "run_times": ["melt and quench of 2 cells with the learned potential PET-MAD, 64 runs (165 atoms): 2,256 to 6,742 s each on 4 vCPUs (AMD EPYC, Intel Xeon).", "r²SCAN relaxation, 128 runs (165 atoms): 96 to 715 s each on 16 vCPUs (AMD EPYC, Intel Xeon).", "HSE06 single point, 4 runs (165 atoms): 383 to 537 s each on 16 vCPUs (AMD EPYC)."]}